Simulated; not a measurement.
{"material": "amorphous B₅₆La₃₇Si₇ oxide", "nominal_atomic_percent": {"B": 22.09, "La": 14.6, "O": 60.55, "Si": 2.76}, "how_its_cells_were_made": "The learned potential PET-MAD-S 1.6 cooled 6 melts of about 100 atoms (starting temperature 3500 to 4200 K) at 95 to 110 K/ps, with its pressure corrected to DFT's, to 45% of their starting temperature, and then to 300 K in a few ps. VASP, in r²SCAN+rVV10 without spin, then relaxed each glass's atoms and volume at 0 K. Springs kept the hot anions from pairing. So fast a quench leaves more disorder than a real glass has, and the composition may really crystallise or unmix.", "cell": "Number 3 of 6. One cell's values scatter about the glass's.", "atoms_in_the_cell": {"B": 21, "La": 15, "O": 60, "Si": 3}, "structure": {"method": "A learned potential's quench, last relaxed in r²SCAN+rVV10 by our DFT code.", "cubic_cell_side_angstrom": 11.02, "positions_angstrom": {"B": [[1.51, 6.87, 3.9], [1.02, 0.21, 1.25], [6.96, 3.54, 8.19], [4.11, 6.2, 6.78], [8.84, 9.67, 2.93], [3.73, 2.15, 3.94], [7.14, 7.82, 3.05], [3.44, 5.23, 0.37], [4.96, 0.46, 9.28], [10.12, 0.99, 6.82], [7.94, 2.46, 1.27], [1.02, 3.32, 9.14], [4.22, 7.61, 0.49], [10.12, 4.29, 4.14], [6.54, 6.42, 6.43], [0.27, 6.41, 1.94], [5.95, 1.44, 0.22], [2.85, 0.98, 5.84], [10.69, 7.58, 10.87], [2.64, 9.36, 0.67], [3.73, 4.09, 2.55]], "La": [[8.49, 6.03, 8.63], [1.68, 10.88, 8.89], [1.13, 10.16, 4.27], [5.07, 9.4, 7.1], [6.73, 4.13, 4.17], [4.33, 7.28, 3.63], [5.76, 10.97, 3.66], [1.8, 6.52, 8.68], [9.3, 1.76, 9.66], [9.47, 1.44, 3.43], [6.62, 9.39, 0.21], [0.83, 3.1, 1.11], [9.26, 6.81, 4.93], [3.95, 3.23, 8.45], [1.54, 3.96, 5.62]], "O": [[10.74, 7.43, 1.22], [10.43, 4.78, 5.4], [3.07, 0.99, 4.4], [0.72, 0.97, 2.37], [4.79, 9.23, 4.8], [0.63, 0.61, 0.02], [10.93, 1.1, 7.92], [0.88, 5.35, 1.46], [5.68, 0.51, 1.14], [3.34, 5.11, 6.98], [9.62, 9.41, 8.04], [2.01, 2.45, 9.55], [3.95, 0.51, 8.4], [6.78, 7.55, 7.12], [8.27, 3.62, 8.56], [6.45, 0.11, 6.06], [2.98, 3.12, 3.28], [1.93, 10.19, 1.54], [2.98, 2.2, 6.42], [10.1, 10.05, 3.14], [3.73, 8.71, 1.27], [1.22, 4.15, 8.06], [2.25, 5.91, 4.49], [7.55, 5.52, 6.21], [6.92, 6.72, 3.79], [2.07, 8.1, 3.72], [8.47, 8.31, 3.02], [10.55, 0.92, 5.54], [10.93, 3.44, 9.95], [7.78, 2.15, 5.07], [5.24, 6.08, 5.92], [7.41, 2.59, 2.48], [3.78, 7.38, 7.34], [8.16, 8.04, 9.87], [7.88, 10.61, 2.71], [8.97, 4.73, 3.56], [6.06, 4.48, 8.54], [9.29, 2.41, 1.05], [7.11, 2.22, 0.15], [8.74, 1.02, 7.2], [4.67, 4.85, 3.09], [10.62, 8.82, 5.6], [3.36, 4.09, 1.21], [5.81, 10.43, 9.3], [3.71, 6.42, 1.03], [1.11, 8.65, 7.83], [2.42, 10.83, 6.33], [8.56, 10.59, 10.22], [10.75, 6.57, 9.97], [2.41, 9.16, 10.39], [5.05, 2.22, 4.07], [6.5, 2.42, 7.43], [5.14, 7.71, 10.59], [10.56, 8.9, 10.46], [3.21, 5.12, 10.09], [10.16, 6.93, 7.25], [0.23, 6.64, 3.36], [6.14, 8.47, 2.41], [5.13, 1.59, 10.12], [10.98, 3.37, 3.58]], "Si": [[7.35, 1.4, 6.42], [9.22, 9.25, 9.61], [10.67, 8.49, 7.17]]}}, "density": {"method": "The volume that VASP's r²SCAN+rVV10 gave after the learned potential's quench.", "known_error": "It was 4% from the measured density (root mean square) in 45 oxide glasses and dense films.", "g_per_cm3": 4.16}, "thermal_conductivity": {"method": "Calculated by the harmonic theory of Allen and Feldman, in r²SCAN+rVV10 without spin, by our plane-wave PAW DFT code. That relaxed the cell's atoms again at its volume, to 0.003 eV/Å, and found its force constants by perturbation theory, at 500 eV and Γ. They were interpolated to 4×4×4 wavevectors, with the long-ranged forces of the Born charges. A mode's diffusivity sums its couplings to the others by the heat flux, and we gave that sum's delta function a Gaussian's standard deviation of 1.2 meV, which is four spacings of the lower half of the modes. The modes have Bose–Einstein statistics, and the structure is frozen at every temperature. Anharmonicity, the long free paths of sound waves, any electrons' heat and a film's interfaces are left out.", "known_error": "It usually reads low, and it failed its check on films. For about 55 bulk oxide glasses at room temperature, it gave a median 0.8 of the measured value, and 0.65 to 1.1 for eight in ten. About a quarter of those were measured as diffusivities, which we multiplied by our own heat capacities. For 19 oxide and nitride films the median was 0.8 too, but that range was 0.5 to 1.6, and it predicted the changes between one laboratory's films no better than assuming none. In–Zn and In–Ga–Zn oxides read 0.45 to 0.75, and no oxide of Hf or Zr could be checked. Other temperatures are nearly unchecked, and the cold values can be much lower still, as Si₃N₄'s was at 100 K.", "at_300_k_w_per_m_k": 0.509, "along_x_y_and_z_at_300_k_w_per_m_k": [0.494, 0.53, 0.504], "by_temperature_w_per_m_k": {"100 K": 0.338, "150 K": 0.416, "200 K": 0.461, "250 K": 0.489, "300 K": 0.509, "400 K": 0.537, "500 K": 0.557, "600 K": 0.57}}, "dielectric_response": {"method": "Perturbation theory in r²SCAN+rVV10 by our DFT code, on a shifted 2×2×2 mesh, with the ions' part from the harmonic modes at Γ. One soft mode can dominate that part in a cell.", "known_error": "These weren't themselves checked against measurements. In 356 oxide cells both constants were a median 2% above those of a method in VASP, whose static constant erred by about 25% against measured oxides. That one was 1.6 to 1.8 times too high for five of nine films with much La or Zr, and only 0.4 to 0.6 of the four highest measured constants, those of Nb₂O₅, SrTa₂O₆, LaLuO₃ and a bismuth borate.", "electronic_dielectric_constant": 3.06, "static_dielectric_constant": 13.0, "mean_born_charges_e": {"B": 2.16, "La": 4.04, "O": -1.92, "Si": 3.09}}, "run_times": ["r²SCAN+rVV10 relaxation, perturbation theory with a field and Allen–Feldman sums in our DFT code (99 atoms): 464 s on 16 vCPUs (AMD EPYC)."]}